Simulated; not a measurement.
{"formula": "FrCoCl3", "space_group": "P6_3/mmc", "property": "magnetic ground state among collinear orders", "method": {"name": "r²SCAN+U+rVV10 (U = 2.3 eV on Co)", "program": "dft", "known_error": "On oxides and halides with a U in our tests, it told rightly whether a magnet has a net moment or is an antiferromagnet in 158 of 184, missed measured ordered moments by 0.3 μB on average, and gave an order to 10 of 11 that really have none."}, "notes": ["The moments are spins alone, and a site's is that within a sphere whose radius is about 0.4 of its atom's shortest bond.", "The values with spin–orbit coupling rest on a further run, with no atom moved and the spins started along c. All the others leave it out.", "Nearly all the compounds of Fr from which the hull is built are copies of like elements' compounds, so a missing competing phase is likelier than usual.", "In our tests on five chlorides and bromides, the gap in r²SCAN with a U was up to 1.5 eV too narrow."], "caution": "Some of these results are doubtful; see the notes after them.", "structure": {"cell": {"a": 7.268, "c": 5.97}, "sites": [["Fr", "2c", "1/3", "2/3", 0.25], ["Co", "2a", 0, 0, 0], ["Cl", "6h", 0.8448, 0.6896, 0.25]], "relaxed_in": "r²SCAN+U+rVV10 (U = 2.3 eV on Co)", "starting_structure": "a guess, made by putting other elements into another crystal's structure, with its cell estimated from like compounds, by learned potentials and a fit to DFT's volumes"}, "values": {"magnetic_order": "antiferromagnetic", "kind_of_order_is_decided_in_this_method": true, "net_moment_μB_per_formula_unit": 0.0, "site_moments_μB": {"Co": [2.67, -2.67]}, "with_spin_orbit": {"sizes_of_spin_moments_μB": {"Co": 2.66}}, "without_it_on_the_same_k_points": {"sizes_of_spin_moments_μB": {"Co": 2.67}}, "list_of_orders": [{"order": "spins opposed in all of the Co–Co pairs at 3.00 Å and 2/3 at 7.26 Å", "energy_meV_per_magnetic_atom": -6.7}, {"order": "the ground state's order (spins opposed in all of the Co–Co pairs at 3.00 Å and none at 7.26 Å)", "energy_meV_per_magnetic_atom": -6.6}, {"order": "spins opposed in half of the Co–Co pairs at 3.00 Å and 2/3 at 7.26 Å", "energy_meV_per_magnetic_atom": -3.8}, {"order": "spins opposed in half of the Co–Co pairs at 3.00 Å and none at 7.26 Å", "energy_meV_per_magnetic_atom": -3.5}, {"order": "parallel spins", "energy_meV_per_magnetic_atom": 0}]}, "ground_state": {"method": "r²SCAN+U+rVV10", "program": "dft", "energy_above_hull_meV_per_atom": 0}, "notes_on_the_results": {"notes": ["By their coarse meshes of k-points, the list's energies can be several meV off.", "Spins are opposed in all of the Co–Co pairs at 2.98 Å. The spins form alternating (001) layers, 3.0 Å apart.", "This is the lowest state found from seven collinear starts. The list's distances and energies, per Co, are from rougher runs with fewer k-points, on the structure relaxed from parallel spins. With the two compared states relaxed and with the full k-points, this state lies 7.2 meV per Co below parallel spins. The order that is lowest in the list has no final run to set against this one, so the pattern of the opposed spins is in doubt. The list leaves out further states, from −0.5 up.", "The electrons with a U may settle in several states, and this is the lowest that a search found in this cell."]}}